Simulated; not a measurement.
{"what": "Modifying a surface, as before an etch: added F, on bare W(100)", "coverage": "8 F atoms in the cell, which is 10.0 per nm², or 1 for each (1×1) cell of the unreconstructed face", "series": "The coverage changes, through 1, 2, 4, 6, 8, 12, 16 and 24 in the cell.", "method": "Plane-wave PAW DFT in our DFT code, with a smooth cutoff centred on 570 eV, a shifted 4×4 mesh, a dipole correction, and Gaussian smearing of 0.2 eV, extrapolated to zero. Slabs and gases were relaxed in r²SCAN+rVV10. RPBE and rev-vdW-DF2 are single points on the r²SCAN+rVV10 structures and lattice, and of those only rev-vdW-DF2 has dispersion. The cell keeps the untreated lattice, so a modified layer can be strained. Energies have no zero-point, thermal or spin–orbit terms, and none is a barrier. Each slab's energy had a search for lower electronic states, spin-polarised ones included. Each gas is the lowest of a few shapes, in each functional's own lowest spin, which needn't be the measured ground state.", "starting_surface": "W₅₆, over 80.0 Å². The slab was cut from the bulk crystal, with 7 atomic layers. The lowest 2 are held at the bulk's places.", "search": "Basin hopping with short anneals, on the learned potentials PET-MAD-XS and PET-MAD-S (1.6), which have no spin, tried 11,577 structures, with the added atoms on the surface, in its bonds and beneath it. The surface's own atoms could move, but none was added or lost. A structure didn't count if a molecule had come off, if two like added atoms had bonded, if one lay among the held atoms, or if it stood over 6 Å above the starting top. DFT calculated 11 of them and relaxed 2, with PET-MAD-S choosing the optimiser's steps. 5 others went uncalculated, for want of time. The lowest in this cell needn't be the real surface's form, nor one that it can reach.", "known_errors": "This kind's check against measurements passed for structures, and missed for energies and levels. In r²SCAN+rVV10, 25 bond lengths of adatoms on metals, Si and Ge were off by a mean 1.3% (0.03 Å), and the commonest site was right in all 30 layers, though for I on Ni(100) the lowest structure was a rebuilt one, and not the measured overlayer. It overbound H, O, Cl and I on metals by a mean 12% of the bond to the free atom (0.41 eV in 14 cases, against a mark of 8%), and by 28% in the four with a halogen. On those 14, rev-vdW-DF2 erred by 12% and RPBE by 5%. They take the lowest calculated coverage, which can be below the measured one. In r²SCAN+rVV10, eight changes of a work function, ionisation energy or electron affinity were off by a mean 38% (0.51 eV, against a mark of 25%), and 11 of 12 measured signs were right. The largest error was 87% (2.6 eV), for O on diamond, where the search found a rebuilt layer that the real surface needn't have. Against nine measured enthalpies of reactions among main-group gases, the bare electronic energies were off by a mean 2% (0.16 eV) in r²SCAN+rVV10, 8% in RPBE, 5% in rev-vdW-DF2 and 2% in HSE06. Against four of tungsten's fluorides, which also lack spin–orbit coupling, r²SCAN+rVV10 overbound by a mean 7% (0.9 eV). Removal energies haven't been checked against measurements, and aren't etch rates. They can jump by several eV between coverages, with how well the hole heals. Of about 1,600 whose remaining atoms another calculation also reached, a fifth were over 10% lower with the rest in its lowest known form. RPBE's removal energies can be far below the others'. In one test each on Si, TiN and HfO₂, relaxing the slabs in RPBE at its own volume raised them by 1, 5 and 19% (up to 0.65 eV), which closed under a fifth of that difference. A second search, twice as hard and from another seed, ended over 0.05 eV a cell above or below the first in 3 of 78 plain overlayers, and in 33 of 76 rebuilt layers. Those 33 differed by a median 3% of the mean reaction energy (0.04 eV), and four by over 10%. On the same structures and one k-point, VASP differed from our DFT code by a mean 0.7% in both 173 reaction energies (0.01 eV) and 100 removal energies (0.03 eV). ", "doubts": ["Some of these results are doubtful; see the notes after them."], "lowest_structure_in_r²SCAN+rVV10": "The added atoms lie on the surface, and break none of its back bonds. These changes count from a shifted, turned or mirrored copy of the starting surface, which is nearer to this structure.", "reaction_energies_eV (negative is downhill)": [{"reaction": "1/2 F₂(g) → F(surface)", "mean_from_the_starting_surface": {"r²SCAN+rVV10": -4.76, "RPBE": -4.27, "rev-vdW-DF2": -4.48}, "methods_on_its_sign": "they agree", "mean_from_6_to_8_in_the_cell": {"r²SCAN+rVV10": -4.66, "RPBE": -4.12, "rev-vdW-DF2": -4.39}}, {"reaction": "F(g) → F(surface)", "mean_from_the_starting_surface": {"r²SCAN+rVV10": -5.63, "RPBE": -5.25, "rev-vdW-DF2": -5.65}, "methods_on_its_sign": "they agree"}, {"reaction": "HF(g) → F(surface) + 1/2 H₂(g)", "mean_from_the_starting_surface": {"r²SCAN+rVV10": -1.95, "RPBE": -1.57, "rev-vdW-DF2": -1.77}, "methods_on_its_sign": "they agree"}], "taking_off_an_atom": {"about": "The energy to take one atom of the surface into the gas, alone or with ligands from within 5 Å. PET-MAD-S ranked up to 12 unlike atoms that have enough within that reach, mostly with only their own and the nearest others, and DFT relaxed what the easiest of those left behind. That had no further search, so each value is an upper bound on its reaction's energy in this cell. A lone atom was taken from a modified site. Bonds and moves are net changes, since a like atom can drop into the hole. Only these products were tried.", "from_this_surface": [{"leaves_as": "WF(g)", "its_unpaired_electrons_in_r²SCAN+rVV10": 5, "energy_eV": {"r²SCAN+rVV10": 8.62, "RPBE": 7.43, "rev-vdW-DF2": 8.71}, "methods_on_the_sign": "they agree", "bonds_cut": {"W–W": 6}, "its_ligands": "It had 1 of its 1 ligand already.", "atoms_tried": 3, "largest_move_of_the_rest_Å": 0.34, "doubts": ["Some of these results are doubtful; see the notes after them."], "notes_on_the_results": {"doubts": ["It's magnetic in r²SCAN+rVV10 (6.6 μB over all atoms) but hardly or not at all in RPBE, so that may be r²SCAN's known excess of magnetism."]}}, {"leaves_as": "WF₄(g)", "its_unpaired_electrons_in_r²SCAN+rVV10": 0, "energy_eV": {"r²SCAN+rVV10": 8.06, "RPBE": 6.13, "rev-vdW-DF2": 7.25}, "methods_on_the_sign": "they agree", "bonds_cut": {"W–W": 6, "W–F": 3}, "net_bonds_gained_by_the_rest": {"W–W": -4}, "its_ligands": "It had 1 of its 4 ligands, and took 3 from other atoms.", "atoms_tried": 2, "largest_move_of_the_rest_Å": 0.48, "doubts": ["Some of these results are doubtful; see the notes after them."], "notes_on_the_results": {"doubts": ["It's magnetic in r²SCAN+rVV10 (6.5 μB over all atoms) but hardly or not at all in RPBE, so that may be r²SCAN's known excess of magnetism."]}}, {"leaves_as": "WF₆(g)", "its_unpaired_electrons_in_r²SCAN+rVV10": 0, "energy_eV": {"r²SCAN+rVV10": 9.02, "RPBE": 6.96, "rev-vdW-DF2": 8.0}, "methods_on_the_sign": "they agree", "bonds_cut": {"W–W": 6, "W–F": 5}, "its_ligands": "It had 1 of its 6 ligands, and took 5 from other atoms.", "atoms_tried": 1, "largest_move_of_the_rest_Å": 0.25, "doubts": ["Some of these results are doubtful; see the notes after them."], "with_the_rest_in_its_lowest_known_form": {"about": "Another calculation reached a lower structure of the remaining atoms, by taking WF₄ off the surface with added F (6 in the cell). Getting there from this one may take several hops, which weren't calculated.", "energy_eV": {"r²SCAN+rVV10": 8.82, "RPBE": 6.78, "rev-vdW-DF2": 7.79}, "doubts": ["Some of these results are doubtful; see the notes after them."], "notes_on_the_results": {"doubts": ["It's magnetic in r²SCAN+rVV10 (6.4 μB over all atoms) but hardly or not at all in RPBE, so that may be r²SCAN's known excess of magnetism."]}}, "notes_on_the_results": {"doubts": ["It's magnetic in r²SCAN+rVV10 (6.4 μB over all atoms) but hardly or not at all in RPBE, so that may be r²SCAN's known excess of magnetism."]}}], "from_the_starting_surface": [{"leaves_as": "W(g)", "its_unpaired_electrons_in_r²SCAN+rVV10": 6, "energy_eV": {"r²SCAN+rVV10": 8.8, "RPBE": 7.91, "rev-vdW-DF2": 9.04}, "methods_on_the_sign": "they agree", "bonds_cut": {"W–W": 6}, "atoms_tried": 3, "largest_move_of_the_rest_Å": 0.24, "doubts": ["Some of these results are doubtful; see the notes after them."], "notes_on_the_results": {"doubts": ["It's magnetic in r²SCAN+rVV10 (6.3 μB over all atoms) but hardly or not at all in RPBE, so that may be r²SCAN's known excess of magnetism."]}}]}, "the_modified_layer": {"about": "All in r²SCAN+rVV10, as means over each group. For the surface's own atoms, two numbers are the values before and after the modification. Bonds are judged by distance. A back bond joins two of the starting surface's atoms, other than H and terminal groups, and counts as broken once it's 25% longer or another atom has gone into it. ICOHP (more negative for a stronger covalent bond, and not a bond energy) and the bond order ICOBI come from our DFT code's own, still provisional projection, and compare only between bonds of the same elements. Bader's charges are left out where their basins are in doubt. Löwdin's depend on the projection, and show only trends.", "added_atoms": [{"atoms": "8 F, bonded to 1 W", "height_over_those_Å": 1.83, "Bader_charge_e": -0.61, "Löwdin_charge_e": -0.38, "F–W": {"length_Å": 1.85, "ICOHP_eV": -6.57, "ICOBI": 0.75}}], "lowest_and_highest_added_atom_over_the_starting_top_Å": [1.92, 1.92], "mean_distance_to_the_nearest_like_added_atom_Å": {"F": 3.14}, "the_surface's_atoms": [{"atoms": "8 W, bonded to 1 F of the added atoms", "rise_Å": 0.09, "Bader_charge_e": [-0.11, 0.64], "change_of_Löwdin_charge_e": 0.49, "back_bonds_an_atom": {"before": 6.0, "kept": 6.0}, "kept_back_bonds": {"to": "W", "length_Å": [2.73, 2.775], "ICOHP_eV": [-2.53, -2.33], "ICOBI": [0.614, 0.557]}}], "broken_back_bonds_in_the_cell": 0, "the_cell's_net_and_summed_absolute_moments_μB": {"before": [5.12, 6.1], "after": [5.37, 6.7], "note": "6.2 of that last sum lies on the held atoms at the slab's back, and not in the modified layer."}}, "levels_eV": {"work_function_before_and_after": {"r²SCAN+rVV10": [4.43, 7.0], "RPBE": [4.17, 6.6], "rev-vdW-DF2": [4.57, 6.93]}, "its_change": {"r²SCAN+rVV10": 2.57, "RPBE": 2.43, "rev-vdW-DF2": 2.36}}, "other_structures": {"others_that_r²SCAN+rVV10_relaxed_to_within_0.01_to_0.2_eV_a_cell": 0, "some_with_other_sites_or_bonds (which needn't be the next lowest)": [{"r²SCAN+rVV10_energy_above_this_one_eV_a_cell": 0.58, "added_atoms": "5 F bonded to 2 W; 3 F bonded to 1 W. Broken bonds of the surface's own: 0."}]}, "structure": {"about": "Relaxed in r²SCAN+rVV10, in Cartesian Å, and without its 32 deepest atoms.", "cell": [[8.942, 0.0, 0.0], [0.0, 8.942, 0.0], [0.0, 0.0, 29.0]], "added": ["F 0.01 2.23 13.29", "F 4.48 6.71 13.29", "F 6.69 0.00 13.29", "F 2.22 4.47 13.29", "F 0.02 6.71 13.29", "F 4.49 2.23 13.29", "F 6.69 4.47 13.29", "F 2.22 8.94 13.29"], "others": ["W 8.71 2.23 11.46", "W 6.94 0.00 11.46", "W 2.47 4.47 11.46", "W 4.24 6.71 11.46", "W 8.71 6.71 11.46", "W 4.24 2.24 11.46", "W 6.94 4.47 11.46", "W 2.47 0.00 11.46", "W 0.04 8.94 9.89", "W 2.19 2.24 9.89", "W 0.04 4.47 9.89", "W 2.19 6.71 9.89", "W 4.51 0.00 9.89", "W 6.66 2.24 9.89", "W 4.51 4.47 9.89", "W 6.66 6.71 9.89", "W 8.93 2.24 8.30", "W 4.46 6.71 8.30", "W 6.71 0.00 8.30", "W 2.24 4.47 8.30", "W 8.93 6.71 8.30", "W 2.24 0.00 8.30", "W 4.46 2.24 8.30", "W 6.71 4.47 8.30"]}, "notes_on_the_results": {"doubts": ["It's magnetic in r²SCAN+rVV10 (6.7 μB over all atoms) but hardly or not at all in RPBE, so that may be r²SCAN's known excess of magnetism.", "Of the starting surface: It's magnetic in r²SCAN+rVV10 (6.1 μB over all atoms) but hardly or not at all in RPBE, so that may be r²SCAN's known excess of magnetism."]}, "run_times": ["r²SCAN+rVV10 relaxation of the starting surface in our DFT code, with other functionals' single points (56 atoms): 7,094 s on 16 vCPUs (AMD EPYC 9755).", "r²SCAN+rVV10 relaxations of a gas in our DFT code, with other functionals' single points, 8 runs (1 to 7 atoms): 29 to 1,881 s each on 8 vCPUs (AMD EPYC).", "r²SCAN+rVV10 relaxations with the treatment undone, in our DFT code (56 atoms): 942 s on 32 vCPUs (AMD EPYC).", "r²SCAN+rVV10 relaxations of the surfaces that products leave behind, in our DFT code, with other functionals' single points, 2 runs (55 to 59 atoms): 1,364 to 6,888 s each on 32 vCPUs (AMD EPYC).", "basin hopping on the learned potentials PET-MAD-XS and PET-MAD-S (1.6), 2 runs (64 atoms): 658 to 999 s each on 16 vCPUs (AMD EPYC, Intel Xeon).", "r²SCAN+rVV10 relaxations of a coverage's candidates in our DFT code, with other functionals' single points (64 atoms): 21,101 s on 32 vCPUs (Intel Xeon).", "a look for atoms to remove, on the learned potential PET-MAD-S (1.6): 19 s on 32 vCPUs (AMD EPYC 9755)."]}